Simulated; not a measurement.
{"formula": "Sc6NiGa3", "space_group": "P2_1/m", "property": "plasma frequency and Fermi velocity", "method": {"name": "r²SCAN", "program": "The DFT code and BoltzTraP2 26.3.1", "known_error": "In our tests on 28 metals, its plasma frequencies missed the measured ones by 13% in the median and were mostly too high, most of all in the magnets Fe and FeSn, at 1.7 and 2.6 times the measured."}, "notes": ["BoltzTraP2 interpolated the bands from 1080 irreducible k-points. The sums over the Fermi surface are at 300 K, without spin–orbit coupling. The plasma frequency is Drude's, unscreened. All electrons are taken to have one mean free path λ, which isn't calculated. Correlations that make electrons heavier are left out."], "structure": {"cell": {"a": 8.745, "b": 4.615, "c": 10.258, "beta": 109.89}, "sites": [["Sc", "2e", 0.0355, 0.25, 0.406], ["Sc", "2e", 0.2444, 0.25, 0.0134], ["Sc", "2e", 0.3765, 0.25, 0.3448], ["Sc", "2e", 0.391, 0.25, 0.6455], ["Sc", "2e", 0.6206, 0.25, 0.1448], ["Sc", "2e", 0.8504, 0.25, 0.8131], ["Ni", "2e", 0.6029, 0.25, 0.8828], ["Ga", "2e", 0.1291, 0.25, 0.7256], ["Ga", "2e", 0.7181, 0.25, 0.5151], ["Ga", "2e", 0.9522, 0.25, 0.1101]], "relaxed_in": "r²SCAN", "starting_structure": "a calculated one from the Alexandria database"}, "values": {"plasma_frequency_eV": 1.53, "rms_fermi_velocity_1e5_m_per_s": 1.63, "resistivity_times_mean_free_path_1e-16_ohm_m2": 37.5, "lowest_plasma_frequency_eV": 1.28, "highest_plasma_frequency_eV": 1.84, "resistivity_times_mean_free_path_along_best_axis_1e-16_ohm_m2": 28.7, "resistivity_times_mean_free_path_along_worst_axis_1e-16_ohm_m2": 48.3}, "ground_state": {"method": "r²SCAN", "program": "dft", "energy_above_hull_meV_per_atom": 98, "magnetic_order": "none"}, "notes_on_the_results": {"notes": ["The plasma frequency is 1.84 eV along b, 1.42 at 8° from the normal to the bc plane and 1.28 at 8° from c, with a root mean square of 1.53. On their own k-mesh, these sums have 0.66 states per eV and atom at the Fermi level.", "The resistivity times λ is 28.7 × 10⁻¹⁶ Ω m² along b, 40.9 at 6° from the normal to the bc plane and 48.3 at 6° from c, with a harmonic mean of 37.5."]}, "run_times": {"this_property": ["r²SCAN single point with band energies, 7 runs (20 atoms, 120 k-points): from 35 s (bands at 63 k-points) to 4.0 min (bands at 1,080 k-points) on 16 vCPUs (Intel Xeon), summing to 14 min.", "BoltzTraP2, band interpolation and Boltzmann transport, 4 runs (20 atoms, 10 bands): from 2 s (63 irreducible k-points) to 8 s (1,080 irreducible k-points) on 4 vCPUs (AMD EPYC), summing to 15 s.", "Together these used 3.7 vCPU-hours."]}}